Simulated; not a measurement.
{"series": "Rh(CH3C(O)CHC(CH2)O)(C2H4)2* → Rh(C2H4)2* + CH3C(O)CHC(CH2)O*, on the clean faces of conductors", "what_changes": "the face", "about": "These values are gathered from the members' own records, and the series may have further members that aren't given here. A pair of members is compared in the methods that have both. The methods disagree on it if two put it in opposite orders, each by more than any stated margin, and it's otherwise too close to tell if one is within that margin. Signs are counted likewise. A percentage is null where the mean size is within the margin. Agreement between methods doesn't show that they're right.", "quantities": [{"quantity": "the reaction's energy, in eV", "methods_and_checks": ["Plane-wave PAW DFT. rev-vdW-DF2 made the structures and vibrations, from starts that learned potentials proposed, and r²SCAN+rVV10, optB88-vdW and RPBE are single points on those structures. optB88-vdW is close kin to rev-vdW-DF2, so their agreement shows little, and RPBE has no dispersion, so it binds large fragments too weakly. A star marks what is adsorbed. Each fragment is alone in its cell on a clean face, where a film that grows is crowded and rough. Energies are electronic, with no zero-point energy unless they say so. Against 9 binding energies of H, O and small molecules on Ru, Rh and Ir, derived from measurements, the mean absolute error was 0.33 eV (29% of the mean size) in rev-vdW-DF2, 0.49 (43%) in r²SCAN+rVV10, 0.33 (29%) in optB88-vdW and 0.29 (25%) in RPBE. In rev-vdW-DF2, all of them were too strong. RPBE's error is mostly that of NH₃ and two alkanes, which it binds too weakly or not at all. In rev-vdW-DF2, 7 differences between them of over 0.2 eV (0.61 on average) were 25% off, and 100% had the right sign. So rev-vdW-DF2 missed our pass mark (0.2 eV and 25%, with differences under 50% off and 85% right in sign). Trends between faces are barely tested. No measured case had a halogen, a precursor or a large ligand, or was on Mo or a compound. In all 26 whole reactions that were checked against tabulated enthalpies (of metal halides, carbonyls and RuO₄), all four methods put the way from the gaseous precursor to the film too far uphill, by a mean 1.6 to 1.9 eV a molecule (47% to 57% of the mean size). Their spread doesn't show this error, and how it's shared among the steps is unknown."], "members": [{"member": "Rh(100)", "rev-vdW-DF2": -0.67, "r²SCAN+rVV10": -0.76, "optB88-vdW": -0.59, "RPBE": -0.6}, {"member": "Rh(111)", "rev-vdW-DF2": 0.05, "r²SCAN+rVV10": 0.03, "optB88-vdW": 0.04, "RPBE": -0.23}, {"member": "Rh(211)", "note": "Rh(C2H4)2* has a pose 0.15 eV lower in rev-vdW-DF2 that counts as broken, though its Rh–C distance is only 2.75 Å, so its energy depends on where a bond is taken to end.", "rev-vdW-DF2": -0.28, "r²SCAN+rVV10": -0.24, "optB88-vdW": -0.29, "RPBE": -0.62}], "agreement": {"margin": 0.05, "all methods but RPBE": {"on_each_member's_sign": {"agree": 2, "disagree": 0, "too_close_to_tell": 1}, "on_each_pair's_order": {"agree": 3, "disagree": 0}}, "all methods": {"on_each_member's_sign": {"agree": 2, "disagree": 0, "too_close_to_tell": 1}, "on_each_pair's_order": {"agree": 2, "disagree": 0, "too_close_to_tell": 1}}, "r²SCAN+rVV10 against rev-vdW-DF2": {"on_each_member's_sign": {"agree": 2, "disagree": 0, "too_close_to_tell": 1}, "on_each_pair's_order": {"agree": 3, "disagree": 0}, "mean_difference": -0.0233, "mean_absolute_difference_as_percent_of_the_mean_size": 15.0, "mean_absolute_difference_in_changes_between_members_as_percent_of_their_mean_size": 18.1}, "optB88-vdW against rev-vdW-DF2": {"on_each_member's_sign": {"agree": 2, "disagree": 0, "too_close_to_tell": 1}, "on_each_pair's_order": {"agree": 3, "disagree": 0}, "mean_difference": 0.02, "mean_absolute_difference_as_percent_of_the_mean_size": 10.0, "mean_absolute_difference_in_changes_between_members_as_percent_of_their_mean_size": 12.5}, "RPBE against rev-vdW-DF2": {"on_each_member's_sign": {"agree": 2, "disagree": 0, "too_close_to_tell": 1}, "on_each_pair's_order": {"agree": 2, "disagree": 0, "too_close_to_tell": 1}, "mean_difference": -0.183, "mean_absolute_difference_as_percent_of_the_mean_size": 69.0, "mean_absolute_difference_in_changes_between_members_as_percent_of_their_mean_size": 56.9}}}, {"quantity": "the barrier, as the rise from the reactants to the highest of them, the top and the products, in eV", "methods_and_checks": ["Plane-wave PAW DFT. rev-vdW-DF2 made the structures and vibrations, from starts that learned potentials proposed, and r²SCAN+rVV10, optB88-vdW and RPBE are single points on those structures. optB88-vdW is close kin to rev-vdW-DF2, so their agreement shows little, and RPBE has no dispersion, so it binds large fragments too weakly. A star marks what is adsorbed. Each fragment is alone in its cell on a clean face, where a film that grows is crowded and rough. Energies are electronic, with no zero-point energy unless they say so. Against 15 barriers of small molecules on Ru, Rh, Ir and NiAl, derived from measurements (three are those of functionals that match molecular beams, one of them RPBE), the mean absolute error was 0.41 eV (46% of the mean size) in rev-vdW-DF2, 0.50 (55%) in r²SCAN+rVV10, 0.35 (39%) in optB88-vdW and 0.16 (18%) in RPBE. On average rev-vdW-DF2 put the 7 from the gas 0.56 eV (77%) too low, the 5 splittings on the surface 0.29 eV (31%) too low and the 3 recombinations 0.28 eV (22%) too high. In rev-vdW-DF2, 29 differences between them of over 0.2 eV (0.87 on average) were 58% off, and 86% had the right sign. So rev-vdW-DF2 missed our pass mark (0.2 eV and 25%, with differences under 50% off and 85% right in sign). RPBE met it. Trends between faces are barely tested. No measured case had a halogen, a precursor or a large ligand, or was on Mo or a silicide. In all 26 whole reactions that were checked against tabulated enthalpies (of metal halides, carbonyls and RuO₄), all four methods put the way from the gaseous precursor to the film too far uphill, by a mean 1.6 to 1.9 eV a molecule (47% to 57% of the mean size). Their spread doesn't show this error, and how it's shared among the steps is unknown."], "members": [{"member": "Rh(100)", "note": "The saddle's mode hardly changes the reacting Rh–O distance, so it's mainly another motion, such as a turn, a slide or an approach to the slab. ", "rev-vdW-DF2": 0.51, "r²SCAN+rVV10": 0.51, "optB88-vdW": 0.54, "RPBE": 0.53}, {"member": "Rh(111)", "rev-vdW-DF2": 0.43, "r²SCAN+rVV10": 0.37, "optB88-vdW": 0.36, "RPBE": 0.31}, {"member": "Rh(211)", "note": "Rh(C2H4)2* has a pose 0.15 eV lower in rev-vdW-DF2 that counts as broken, though its Rh–C distance is only 2.75 Å, so its energy depends on where a bond is taken to end.", "rev-vdW-DF2": 0.85, "r²SCAN+rVV10": 0.89, "optB88-vdW": 0.87, "RPBE": 0.71}], "agreement": {"margin": 0.05, "all methods but RPBE": {"on_each_member's_sign": {"agree": 3, "disagree": 0}, "on_each_pair's_order": {"agree": 3, "disagree": 0}}, "all methods": {"on_each_member's_sign": {"agree": 3, "disagree": 0}, "on_each_pair's_order": {"agree": 3, "disagree": 0}}, "r²SCAN+rVV10 against rev-vdW-DF2": {"on_each_member's_sign": {"agree": 3, "disagree": 0}, "on_each_pair's_order": {"agree": 3, "disagree": 0}, "mean_difference": -0.00667, "mean_absolute_difference_as_percent_of_the_mean_size": 5.6, "mean_absolute_difference_in_changes_between_members_as_percent_of_their_mean_size": 23.8}, "optB88-vdW against rev-vdW-DF2": {"on_each_member's_sign": {"agree": 3, "disagree": 0}, "on_each_pair's_order": {"agree": 3, "disagree": 0}, "mean_difference": -0.00667, "mean_absolute_difference_as_percent_of_the_mean_size": 6.7, "mean_absolute_difference_in_changes_between_members_as_percent_of_their_mean_size": 23.8}, "RPBE against rev-vdW-DF2": {"on_each_member's_sign": {"agree": 3, "disagree": 0}, "on_each_pair's_order": {"agree": 3, "disagree": 0}, "mean_difference": -0.08, "mean_absolute_difference_as_percent_of_the_mean_size": 15.6, "mean_absolute_difference_in_changes_between_members_as_percent_of_their_mean_size": 38.1}}}]}